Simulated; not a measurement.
{"formula": "ThB6", "space_group": "Pm-3m", "property": "optical response and colour of a metal", "method": {"name": "r²SCAN", "program": "dft", "known_error": "In our tests on 21 metals, its reflectance near 633 nm missed the measured one by 4 percentage points in the median, but by 19 to 28 in copper, TiN and AuAl₂, and in an earlier test by 38 in VN."}, "notes": ["The spectrum is that of independent particles, without local fields or spin–orbit coupling. The free electrons' damping isn't calculated, but taken as 0.1 eV. The transitions between bands are smeared by 0.1 eV, and their lifetimes, which would smooth peaks and dips, are left out.", "A reflectance is a flat surface's at normal incidence, and the colour is that of its mirror reflection in daylight. They and ε are means over polarisations. The film is free-standing and has that mean ε, and the sunlight is AM1.5G. The sphere is far smaller than the wavelength, and a value for a range is a mean over photon energy. The dip is the lowest clear local minimum from 390 to 750 nm, and its place is only rough.", "The lowest plasmon is taken as the first energy at which ε₁ rises through zero with an ε₂ under 2, or under 5 if that zero is sharp. The strongest peak of energy loss can lie far higher. Over 8 eV ε₁ often grazes zero, so the plasmon can be many eV wide, and another zero could have counted. Its energy hasn't been tested against measurement."], "values": {"unscreened_plasma_energy_of_free_electrons_eV": 6.57, "lowest_plasmon_eV": 10.83, "interband_onset_eV": null, "reflectance_percent": {"450 nm": 29, "550 nm": 27, "633 nm": 39, "650 nm": 41}, "permittivity_at_633_nm": {"ε1": -1.2, "ε2": 5.9}, "dip_in_reflectance": {"wavelength_nm": 520, "reflectance_percent": 23}, "interband_ε2": {"0.5 eV": 11, "0.75 eV": 3.4, "1 eV": 2.0, "1.25 eV": 3.5, "1.5 eV": 4.3, "2 eV": 5.2, "3 eV": 7.0, "5 eV": 9.2}, "plasmonic_quality_−ε1/ε2_at_633_nm": 0.21, "colour_CIELAB": {"L*": 61, "a*": 13, "b*": 0, "C*": 13}, "sunlight_absorbed_by_an_opaque_piece_percent": 42, "daylight_through_a_10_nm_film_percent": 59, "absorption_of_a_small_sphere_in_water_um2_per_um3": {"400 to 700 nm": 21, "700 to 1350 nm": 12}, "mean_interband_ε2_from_800_to_2500_nm": 3.9}, "structure": {"cell": {"a": 4.108}, "sites": [["Th", "1a", 0, 0, 0], ["B", "6f", 0.1976, 0.5, 0.5]], "relaxed_in": "r²SCAN", "starting_structure": "a calculated one from the Materials Project"}, "ground_state": {"method": "r²SCAN", "program": "dft", "energy_above_hull_meV_per_atom": 0, "magnetic_order": "none"}, "notes_on_the_results": {"notes": ["The mean ε₁ first rises through zero at 2.08 eV, but with an ε₂ of 5.7 that is too damped to count as a plasmon. The lowest zero that is sharp, or has little loss, is the plasmon at 10.83 eV.", "Up to 8 eV, the mean ε₂ of the transitions between bands has local peaks of 12 at 3.4 eV, 10 at 4.8 eV and 9.0 at 7.2 eV. It is already over 1 at 0.3 eV, the lowest energy that is looked at, so no onset is given. A clear window, in which it stays under 1 just above the plasmon, is looked for only where the plasmon lies under 5 eV.", "Between 0.5 and 5 eV, a small sphere of it in water absorbs with its most prominent peak at 1.71 eV, where its cross-section for each volume is 32 μm² per μm³ and ε is −3.8 + 5.7i. By 5 eV that cross-section has risen further, to 45. The sphere's plasmon needs ε₁ near −3.5 and a small ε₂."]}, "run_times": {"this_property": ["r²SCAN single point with independent-particle optics (7 atoms, 864 k-points, 37 empty bands): 88 s on 4 vCPUs (AMD EPYC)."]}}